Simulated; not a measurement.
{"formula": "Nb2Mn3Pt", "space_group": "R-3m", "property": "plasma frequency and Fermi velocity", "method": {"name": "r²SCAN", "program": "The DFT code and BoltzTraP2 26.3.1", "known_error": "In our tests on 28 metals, its plasma frequencies missed the measured ones by 13% in the median and were mostly too high, most of all in the magnets Fe and FeSn, at 1.7 and 2.6 times the measured."}, "notes": ["BoltzTraP2 interpolated the bands from 775 irreducible k-points. The sums over the Fermi surface are at 300 K, without spin–orbit coupling, averaged over magnetic domains. The plasma frequency is Drude's, unscreened. All electrons are taken to have one mean free path λ, which isn't calculated. Correlations that make electrons heavier are left out.", "These are the figures of the magnetic order that is given, and can change much with that order.", "The remaining notes are on the crystal's structure and ground state.", "A non-collinear magnetic order, of which none was calculated, may be lower.", "r²SCAN can give a metal moments that are too large, or that the real one lacks, and can choose the wrong order.", "r²SCAN's large moments on Mn made several metals' volumes over 5% too large in our tests."], "caution": "The crystal's structure or ground state is in some doubt; see the notes after the results.", "structure": {"cell": {"a": 5.04, "c": 12.527}, "sites": [["Nb", "6c", 0, 0, 0.3763], ["Mn", "9d", 0.5, 0, 0.5], ["Pt", "3a", 0, 0, 0]], "relaxed_in": "r²SCAN", "starting_structure": "a calculated one from the Alexandria database"}, "values": {"plasma_frequency_eV": 1.81, "rms_fermi_velocity_1e5_m_per_s": 1.42, "resistivity_times_mean_free_path_1e-16_ohm_m2": 23.4, "lowest_plasma_frequency_eV": 1.78, "highest_plasma_frequency_eV": 1.82, "resistivity_times_mean_free_path_along_best_axis_1e-16_ohm_m2": 23.2, "resistivity_times_mean_free_path_along_worst_axis_1e-16_ohm_m2": 23.9}, "ground_state": {"method": "r²SCAN", "program": "dft", "energy_above_hull_meV_per_atom": 63, "magnetic_order": "antiferromagnetic"}, "notes_on_the_results": {"notes": ["The plasma frequency is 1.82 eV in the ab plane and 1.78 along c, with a root mean square of 1.81. On their own k-mesh, these sums have 0.94 states per eV and atom at the Fermi level.", "The resistivity times λ is 23.2 × 10⁻¹⁶ Ω m² in the ab plane and 23.9 along c, with a harmonic mean of 23.4.", "The remaining notes are on the crystal's structure and ground state.", "In its magnetic order, a distortion strains the crystal by up to 0.5% and shifts atoms by up to 0.07 Å, which is averaged out in the structure that is given."]}, "run_times": {"this_property": ["r²SCAN single point with band energies, 6 runs (12 atoms, 512 k-points, spin-polarised): from 61 s (bands at 387 k-points) to 3.3 min (bands at 322 k-points) on 16 vCPUs, summing to 12 min.", "BoltzTraP2, band interpolation and Boltzmann transport, 3 runs (12 atoms, 18 bands): from 5 s (115 irreducible k-points) to 10 s (775 irreducible k-points) on 4 vCPUs (AMD EPYC), summing to 21 s.", "Together these used 3.2 vCPU-hours."]}}